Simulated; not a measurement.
{"formula": "CsAgYCl5", "space_group": "C2/c", "property": "spin–orbit splittings at the band edges", "method": {"name": "r²SCAN with spin–orbit coupling", "program": "dft", "known_error": "In our tests on 11 semiconductors with no atom heavier than tellurium, r²SCAN's split-off energies were typically 5% under the measured ones (in Carrier and Wei, arXiv:cond-mat/0403409), while its gaps are usually too narrow, and its spin splittings have had only one test against measurement (Sakano et al., arXiv:1205.3005)."}, "notes": ["The bands, and so the gap, were made self-consistent with spin–orbit coupling, with no atom moved.", "The crystal has an inversion, which with time reversal keeps every level twofold, so no band's spins are split.", "The remaining notes are on the crystal's structure and ground state.", "r²SCAN+rVV10 puts Cu's and Ag's filled d levels too high, so such a compound's gap is typically 1 to 2 eV too narrow, and can close."], "values": {"r²SCAN_gap_without_the_coupling_eV": 3.79, "r²SCAN_gap_with_the_coupling_eV": 3.76, "valence_top_at": "Γ", "conduction_bottom_at": "Γ", "valence_spin_splitting_meV": 0, "valence_spin_splitting_coefficient_α_eV_Å": 0, "conduction_spin_splitting_meV": 0, "conduction_spin_splitting_coefficient_α_eV_Å": 0}, "structure": {"cell": {"a": 8.493, "b": 12.288, "c": 9.933, "beta": 106.16}, "sites": [["Cs", "4e", 0, 0.3496, 0.25], ["Ag", "4e", 0, 0.6723, 0.25], ["Y", "4a", 0, 0, 0], ["Cl", "4e", 0, 0.0713, 0.25], ["Cl", "8f", 0.0989, 0.1961, 0.587], ["Cl", "8f", 0.1931, 0.4348, 0.9557]], "relaxed_in": "r²SCAN+rVV10", "starting_structure": "a calculated one from the Alexandria database"}, "ground_state": {"method": "r²SCAN+rVV10", "program": "dft", "energy_above_hull_meV_per_atom": 59, "magnetic_order": "none"}, "notes_on_the_results": {"notes": ["Without the coupling, neither edge is a threefold level that lies clear of the other bands, so no split-off energy is given."]}, "run_times": {"this_property": ["r²SCAN single point (16 atoms, 18 k-points): 10 s on 4 vCPUs (Intel Xeon).", "r²SCAN single point (16 atoms, 96 k-points): 7 s on 16 vCPUs (AMD EPYC).", "r²SCAN single point with band energies (16 atoms, 18 k-points, bands at 55 k-points): 11 s on 16 vCPUs (Intel Xeon).", "r²SCAN single point with band energies (16 atoms, 18 k-points, bands at 5 k-points): 13 s on 4 vCPUs (Intel Xeon).", "r²SCAN+SOC single point with band energies (16 atoms, 18 k-points, with a search for the band edges over many further k-points): 13 s on 16 vCPUs (AMD EPYC).", "Together these used 9.8 vCPU-minutes."]}}